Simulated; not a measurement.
{"property": "how strain changes a hop's barrier", "host": "rutile SnO2", "formula": "SnO2", "defect": "an interstitial Cu", "symbol": "Cu_i", "method": "Plane-wave PAW DFT, in a supercell of 120 sites with one k-point away from Γ, Gaussian smearing of 0.01 eV and no symmetry, at 0 K and without vibrations, dispersion or spin–orbit coupling. The starts are the lowest form and the highest saddle of the lowest path for long-range travel that a search with elastic bands had found in r²SCAN, without strain and with an older build. r²SCAN relaxed the atoms to 0.005 eV/Å without strain, and to 0.01 at each strain of the series. The saddle, to twice those forces, came from a minimum-mode search that tested its curvature and order once but not its ends, and was mostly followed by relaxations across that mode and our own Newton steps along it. HSE06 and PBEsol each moved the atoms again, without strain. Each method has its own lattice and elastic constants, and its cutoff's middle is 570 eV in r²SCAN, 510 eV in HSE06 and 510 eV in PBEsol. Each relaxed cell was searched for lower electronic states, with an open shell's net spin held. A strained one starts from the unstrained structure and magnetic order, so another form may come lower under strain. Dipoles come from the stress less the perfect supercell's, averaged over the defect's own symmetry. Charged formation energies have Kumagai and Oba's correction, with r²SCAN's static permittivity and its slope in the strain. Their dipoles take the band edge's own slope, in place of the program's estimated offset. A barrier is a plain difference of energies.", "known_error": "This kind missed its check against measurements. The main methods missed five measured migration volumes, all small, by 93% of their mean size on average. Only one was in a host with a gap, germanium, where r²SCAN has the right sign but over twice the size. No saddle's anisotropy was checked. A migration volume can depend on the supercell's size, mostly in oxides and Ge. In r²SCAN a larger supercell changed 13 of 77 migration volumes by over 10% and 0.5 Å³, with a median of 19% among those. Ten of them were among the 32 in oxides, and two among the five in Ge.", "definitions": "Strain and stress are positive in tension. The conventional cell's a lies along x and its b in the plane of x and y, and tensors are listed as xx, yy, zz, yz, xz and xy. The elastic dipole is minus the formation energy's slope in the strain, with the atoms' chemical potentials fixed. The relaxation volume is that energy's slope in the pressure, where 1 Å³ is 6.24 meV/GPa. It's the crystal's change of volume at a fixed number of sites. An atom's listed neighbours are only its nearest, and may leave out bonds that are over about a tenth longer. A charged defect's values depend on where its electrons go, and have the Fermi level tied to the valence band's top unless they name the conduction band. Where a strain splits either edge, dipoles and slopes take its mean. The barrier is the saddle's energy over the lowest form's, which needn't lie beside it, and leaves out the defect's formation. The migration dipole is the saddle's less the mean over the lowest form's orientations, and a positive migration volume means that pressure raises the barrier. Under biaxial strain the crystal is a film on the named plane with a free face, and under uniaxial stress a bar along the named direction with free sides, both by linear elasticity. Slopes are for the printed orientation under each equivalent plane or direction. The series takes at each sign the one that lowers the energy most, as if the defect could turn, and does so for the form and the saddle separately, so it gives the easiest copy of this hop, which needn't be enough for long-range travel. The barrier's slopes hold only while a strain splits the lowest form's orientations by less than kT.", "notes": ["This charge needn't be the stable one at a given Fermi level.", "Without strain, one such path runs only along one line, or any equivalent one, and the search found none as low that spreads further.", "All the methods share a supercell and k-point that needn't have the host's symmetry. Where an unpaired electron has nearly equal orbitals to choose from, that can pick one or turn the dipole."], "host_crystal": {"space_group": "P4_2/mnm", "a_b_c_Å": {"r²SCAN": [4.76, 4.76, 3.201], "HSE06": [4.755, 4.755, 3.188], "PBEsol": [4.769, 4.769, 3.212]}, "volume_per_atom_Å3": {"r²SCAN": 12.08, "HSE06": 12.01, "PBEsol": 12.18}, "bulk_modulus_GPa": {"r²SCAN": 203, "HSE06": 206, "PBEsol": 187}, "elastic_constants_in_r²SCAN_GPa": {"C11": 255, "C12": 174, "C13": 152, "C33": 437, "C44": 100, "C66": 205}, "band_gap_eV": {"r²SCAN": 1.78, "HSE06": 2.94, "PBEsol": 0.92}, "gap_under_pressure_meV_per_GPa": {"r²SCAN": 53.5, "HSE06": 55.0, "PBEsol": 53.6}}, "lowest_form": {"charge": 2, "net_spin_μB": 1, "structure_in_r²SCAN": {"point_group_within_0.04_Å": "2/m", "in_words": "One Cu lies between the sites, with 2 O at 1.84 Å, 3 O at 2.21 Å and 2 Sn at 2.66 Å. The largest moments, in μB, are 0.63 on Cu.", "nearest_atoms_Å": ["Cu 0.00 0.00 0.00", "O -1.01 -1.54 0.00", "O 1.01 1.54 0.00", "O -1.39 0.86 -1.49", "O 1.39 -0.86 1.49", "O 1.39 -0.86 -1.49", "Sn 2.66 0.01 0.00", "Sn -2.66 -0.01 0.00"]}, "Bader_charges_and_volumes_in_r²SCAN": "Cu +1.12 e and 8.3 Å³; the perfect host's O -1.31 e and 13.2 Å³; the perfect host's Sn +2.63 e and 9.9 Å³", "elastic_dipole_eV": {"r²SCAN": [10.0, 13.9, 6.2, 0.0, 0.0, -1.0], "HSE06": [10.6, 14.5, 5.6, 0.0, 0.0, -1.0], "PBEsol": [9.1, 12.7, 6.3, 0.0, 0.0, -1.4]}, "relaxation_volume_Å3": {"r²SCAN": 8.6, "HSE06": 8.9, "PBEsol": 8.7}, "relaxation_volume_with_the_Fermi_level_at_the_conduction_band_Å3": {"r²SCAN": 25.8, "HSE06": 26.5, "PBEsol": 25.9}}, "saddle": {"charge": 2, "net_spin_μB": 1, "structure_in_r²SCAN": {"point_group_within_0.04_Å": "-4", "in_words": "One Cu lies between the sites, with 4 O at 1.91 Å and 4 Sn at 2.75 Å. The largest moments, in μB, are 0.63 on Cu.", "nearest_atoms_Å": ["Cu 0.00 0.00 0.00", "O -1.49 0.97 0.70", "O 0.97 1.49 -0.70", "O 1.49 -0.97 0.70", "O -0.97 -1.49 -0.70", "Sn 2.62 0.01 -0.84", "Sn 0.01 -2.62 0.84", "Sn -2.62 -0.01 -0.84", "Sn -0.01 2.62 0.84"]}, "Bader_charges_and_volumes_in_r²SCAN": "Cu +1.09 e and 8.9 Å³", "elastic_dipole_eV": {"r²SCAN": [13.1, 13.1, 6.6, 0.0, 0.0, 0.0], "HSE06": [13.9, 13.9, 6.2, 0.0, 0.0, 0.0], "PBEsol": [11.7, 11.7, 6.4, 0.0, 0.0, 0.0]}, "relaxation_volume_Å3": {"r²SCAN": 9.4, "HSE06": 9.8, "PBEsol": 9.3}, "relaxation_volume_with_the_Fermi_level_at_the_conduction_band_Å3": {"r²SCAN": 26.5, "HSE06": 27.4, "PBEsol": 26.5}}, "hop": {"largest_moves_between_its_ends": "Cu by (0.0, 0.0, -1.6) Å", "barrier_eV": {"r²SCAN": 0.32, "HSE06": 0.29, "PBEsol": 0.29}, "migration_dipole_eV": {"r²SCAN": [1.1, 1.1, 0.4, 0.0, 0.0, 0.0], "HSE06": [1.3, 1.3, 0.6, 0.0, 0.0, 0.0], "PBEsol": [0.9, 0.9, 0.1, 0.0, 0.0, 0.0]}, "migration_volume_Å3": {"r²SCAN": 0.8, "HSE06": 0.9, "PBEsol": 0.6}, "slopes_of_the_barrier": {"meV_per_%_of_biaxial_strain": {"(0 0 1)": {"r²SCAN": -20, "HSE06": -22, "PBEsol": -16}}, "meV_per_%_of_strain_under_uniaxial_stress": {"[1 0 0], [0 1 0]": {"r²SCAN": -4, "HSE06": -5, "PBEsol": -3}}}, "classical_rates_with_an_assumed_prefactor_of_1e13_per_s": {"at_400_°C": {"log10_of_hops_per_s": {"r²SCAN": 10.6, "HSE06": 10.8, "PBEsol": 10.8}, "factor_at_1_GPa_of_pressure": {"r²SCAN": 0.92, "HSE06": 0.9, "PBEsol": 0.93}, "range_of_the_methods_in_decades": 0.2}}}, "agreement_of_the_methods": "Each of the defect's volumes and slopes has 3 methods. Of the 6 that aren't close to zero, they agree on every sign, and their range is a median 4% of the largest size.", "series_in_r²SCAN": {"hydrostatic_pressure": {"volume_change_%": [-1.5, 0.0, 1.5], "pressure_GPa": [3.18, 0.0, -2.92], "lowest_form": {"mean_distance_from_Cu_to_its_2_nearest_O_Å": [1.843, 1.845, 1.846]}, "saddle": {"mean_distance_from_Cu_to_its_4_nearest_O_Å": [1.909, 1.913, 1.917]}, "barrier_eV": [0.332, 0.317, 0.302]}, "biaxial_strain_on_(0 0 1)": {"strain_%": [-2.0, -1.0, 0.0, 1.0, 2.0], "stress_GPa": [-6.9, -3.34, 0.0, 3.11, 6.0], "volume_change_per_unit_strain": 1.31, "lowest_form": {"mean_distance_from_Cu_to_its_2_nearest_O_Å": [1.84, 1.842, 1.845, 1.847, 1.851]}, "saddle": {"mean_distance_from_Cu_to_its_4_nearest_O_Å": [1.905, 1.909, 1.913, 1.918, 1.922]}, "barrier_eV": [0.357, 0.337, 0.317, 0.297, 0.276]}, "uniaxial_stress_along_[1 0 0]_unless_another_is_named": {"strain_%": [-1.0, 0.0, 1.0], "stress_GPa": [-1.27, 0.0, 1.29], "volume_change_per_unit_strain": 0.26, "lowest_form": {"direction": ["[1 0 0]", null, "[0 1 0]"], "mean_distance_from_Cu_to_its_2_nearest_O_Å": [1.848, 1.845, 1.849]}, "saddle": {"mean_distance_from_Cu_to_its_4_nearest_O_Å": [1.912, 1.913, 1.914]}, "barrier_eV": [0.353, 0.317, 0.344]}}, "run_times": ["r²SCAN relaxation and search for lower states of the perfect supercell, in the DFT code (120 atoms): 69 s on 8 vCPUs (AMD EPYC).", "r²SCAN relaxation and search for lower states, in the DFT code (121 atoms): 265 s on 8 vCPUs (AMD EPYC).", "r²SCAN relaxations and searches for lower states under strain of the perfect supercell, in the DFT code, 4 runs (120 atoms): 148 to 257 s each on 8 vCPUs (AMD EPYC, Intel Xeon).", "r²SCAN relaxations and searches for lower states under strain, in the DFT code (121 atoms): 1,895 s on 8 vCPUs (AMD EPYC).", "r²SCAN saddle search and search for lower states, in the DFT code (121 atoms): 1,334 s on 8 vCPUs (AMD EPYC).", "r²SCAN saddle searches and searches for lower states under strain, in the DFT code (121 atoms): 1,684 s on 8 vCPUs (AMD EPYC).", "HSE06 relaxation and search for lower states of the perfect supercell, in the DFT code (120 atoms): 27 s on one H200.", "HSE06 relaxation and search for lower states, in the DFT code (121 atoms): 29 s on one H100.", "HSE06 saddle search and search for lower states, in the DFT code (121 atoms): 30 s on one H200.", "PBEsol relaxation and search for lower states of the perfect supercell, in the DFT code (120 atoms): 44 s on 8 vCPUs (AMD EPYC).", "PBEsol relaxation and search for lower states, in the DFT code (121 atoms): 181 s on 8 vCPUs (AMD EPYC).", "PBEsol saddle search and search for lower states, in the DFT code (121 atoms): 148 s on 8 vCPUs (AMD EPYC)."]}